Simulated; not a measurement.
{"formula": "Zr2Ru5GaB2", "space_group": "P4/mbm", "property": "electric field gradients and quadrupole couplings", "method": {"name": "r²SCAN", "program": "dft", "known_error": "In our tests on 74 crystals, 83 quadrupole couplings of various elements lay typically 10% from the measured ones, and within 25% four times in five, though small ones can be far off."}, "notes": ["The gradients are for atoms at rest. Vzz is the tensor's principal value of largest size. A coupling is the size of eQVzz/h, for the isotope's tabulated quadrupole moment Q (Stone, IAEA, INDC(NDS)-0833, 2021). A site's number counts its element's sites in the structure's order."], "caution": "Some of these results are doubtful; see the notes after them.", "structure": {"cell": {"a": 9.319, "c": 3.07}, "sites": [["Zr", "4g", 0.1751, 0.6751, 0], ["Ru", "2c", 0, 0.5, 0.5], ["Ru", "8j", 0.0708, 0.2155, 0.5], ["Ga", "2a", 0, 0, 0], ["B", "4g", 0.3754, 0.8754, 0]], "relaxed_in": "r²SCAN", "starting_structure": "a calculated one from the Alexandria database"}, "values": {"sites": {"Zr": {"Vzz_1e21_V_per_m2": -5.6, "asymmetry": 0.93, "isotope": "91Zr", "quadrupole_coupling_size_MHz": 23.9, "highest_NQR_line_MHz": 6.38}, "Ru1": {"Vzz_1e21_V_per_m2": -7.56, "asymmetry": 0.17, "isotope": "101Ru", "quadrupole_coupling_size_MHz": 84.0, "highest_NQR_line_MHz": 25.1}, "Ru2": {"Vzz_1e21_V_per_m2": -2.22, "asymmetry": 0.49, "isotope": "101Ru", "quadrupole_coupling_size_MHz": 24.7, "highest_NQR_line_MHz": 7.11}, "Ga": {"Vzz_1e21_V_per_m2": 3.45, "asymmetry": 0.0, "Vzz_axis": "along c", "isotope": "69Ga", "quadrupole_coupling_size_MHz": 14.3, "highest_NQR_line_MHz": 7.13}, "B": {"Vzz_1e21_V_per_m2": 0.15, "asymmetry": 0.49, "isotope": "11B", "quadrupole_coupling_size_MHz": 0.143, "highest_NQR_line_MHz": 0.074}}}, "ground_state": {"method": "r²SCAN", "program": "dft", "energy_above_hull_meV_per_atom": 0, "magnetic_order": "none"}, "notes_on_the_results": {"notes": ["By Löwdin's projections, Ga's p orbital along the axis of Vzz holds 0.72 electrons, and the two across it 0.85 each on average. These counts move charge from anions to cations, so they compare only between sites with like neighbours, and to about 0.03 electron. In our tests an imbalance of under 0.2 electron followed the gradient poorly.", "At Zr, Ru1, Ru2 and B, a coarser mesh of k-points may change the gradient by up to a quarter, or by 0.04 × 10²¹ V/m² where it is small.", "Where the asymmetry is near 1, Vzz's sign and axis say little."]}, "run_times": {"this_property": ["r²SCAN single point with electric field gradients, 2 runs (20 atoms): 12 s (324 k-points) and 17 s (700 k-points) on 16 vCPUs (AMD EPYC).", "r²SCAN single point (20 atoms, 324 k-points): 26 s on 16 vCPUs (Intel Xeon).", "Together these used 15 vCPU-minutes."]}}